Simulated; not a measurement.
{"material": "amorphous Ge₀.₈Mg₀.₂O₁.₈ on GaN", "family": "amorphous insulators on GaN and silicon carbide", "design": {"channel": "GaN", "host": "Ge", "guest": "Mg", "share": 0.2, "nitrogen": 0}, "what": "band alignment of amorphous Ge₀.₈Mg₀.₂O₁.₈ on GaN(0001)", "method": "The line-up is the mean of 10 stacks in r²SCAN, and the insulator's edges are the median of 6 vibrating cells in dielectric-dependent PBE0. All were quenched with the learned potential PET-MAD. The channel's edges are HSE06's, with spin–orbit coupling. The code is our DFT code, but for the channel's lattice and spin–orbit shift and the permittivity, which are VASP's. The interfaces are abrupt, with no interlayer. A stack has a gap if r²SCAN gives it over 0.3 eV at its one k-point. The others are averaged in, and the barriers are unsound if they are the majority. The optical permittivity is from r²SCAN in VASP.", "check_against_measurements": {"summary": "Barriers for holes were compared with 18 photoemission values from three groups, mostly of simple oxides on GaN. A change of insulator within one group's values was 0.63 eV off, against 1.03 eV for predicting no change, but among the metal oxides alone it was hardly better than predicting no change. Barriers for electrons failed the same check (1.6 eV off, no better than no change), and oxynitrides, the interface's own dipole and the other properties are unchecked.", "properties": {"barrier for holes": {"bar": "missed, with an error in a change of 0.63 eV, where 0.5 was allowed and predicting no change gives 1.03", "least_change_taken_as_resolved": "0.65 eV"}}, "failed": {"barrier for electrons": "an error in a change of 1.63 eV, against a bar of 0.50 and 1.60 for predicting no change"}}, "known_limit": "Against 12 measured cases on GaN and SiC, ten of this method's conduction edges were within about 0.8 eV, as often high as low. MgO's was about 3 eV too low, and that of an oxide of Al and Ti 1.5 eV too high. So a change in the barrier for electrons between insulators was no better than predicting none.", "caveats": ["By our own rule, a cell is partly crystallised if its cations' strongest Bragg peak is over half a perfect crystal's. Glassy ones have 0.15 to 0.4 of it, and some lie between.", "The hybrid's gaps of these glasses can miss those of real films by about 2 eV either way. Silica's is 9.9 eV against a measured 8.9 (Afanas'ev and Stesmans, 2000), and MgO's barriers on GaN are 2.3 eV for holes and 0.1 for electrons, against a measured 1.2 and 2.8 (Supardan and colleagues, 2019)."], "percent_of_stacks_with_a_gap": 100.0, "channel_gap_ev": 3.154, "values": {"electron_barrier_ev": 1.147, "hole_barrier_ev": 1.786, "insulator_gap_ev": 6.086, "density_g_cm3": 3.689, "optical_permittivity": 2.677}, "standard_errors_of_sampling": {"electron_barrier_ev": 0.125, "hole_barrier_ev": 0.131, "insulator_gap_ev": 0.134, "density_g_cm3": 0.085, "optical_permittivity": 0.052}, "partly_crystallised_but_counted_with_the_rest": {"stacks": "0 of 10", "cells_of_the_glass": "0 of 6"}, "definitions": "The barrier for holes is the channel's valence edge less the insulator's, and that for electrons is the insulator's conduction edge less the channel's. By our own rule, the glass's valence edge passes over one filled level for every 20 anions, which in oxides usually puts it 0.2 to 0.7 eV under the highest, and with nitrogen can put it further. Its conduction edge passes over up to as many empty levels that are spread over fewer than ten atoms.", "run_times": ["r²SCAN and HSE06 on the channel's crystal in our DFT code (4 atoms): 11 s on 16 vCPUs (Intel Xeon).", "melt, quench and vibrations of the glass with PET-MAD, 6 runs (112 atoms): 919 to 2,977 s each on 4 vCPUs (AMD EPYC, Intel Xeon).", "r²SCAN relaxation of the glass in our DFT code, 6 runs (112 atoms): 230 to 579 s each on 16 vCPUs (AMD EPYC, Intel Xeon).", "levels of the glass in our DFT code, once with HSE06 and twice with dielectric-dependent PBE0, 6 runs (112 atoms): 541 to 1,096 s each on 16 vCPUs (Intel Xeon).", "melt and quench of the insulator on the channel with PET-MAD, 10 runs (303 atoms): 1,066 to 5,552 s each on 16 vCPUs (AMD EPYC, Intel Xeon).", "r²SCAN relaxation of the stack in our DFT code, 10 runs (393 atoms): 546 to 1,120 s each on 16 vCPUs (Intel Xeon)."]}